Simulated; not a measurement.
{"formula": "YPd15Sn4", "space_group": "P4/mmm", "property": "electric field gradients and quadrupole couplings", "method": {"name": "r²SCAN", "program": "our DFT code", "known_error": "In our tests on 74 crystals, 83 quadrupole couplings of various elements lay typically 10% from the measured ones, and within 25% four times in five, though small ones can be far off."}, "notes": ["The gradients are for atoms at rest. Vzz is the tensor's principal value of largest size. A coupling is the size of eQVzz/h, for the isotope's tabulated quadrupole moment Q (Stone, IAEA, INDC(NDS)-0833, 2021). A site's number counts its element's sites in the structure's order.", "Spin–orbit coupling is left out, which can move the gradients at and beside Sn. In our tests it moved some heavy elements' by next to nothing, and Bi's in Bi₂Se₃ by over half."], "caution": "Some of these results are doubtful; see the notes after them.", "values": {"sites": {"Y": {"Vzz_1e21_V_per_m2": 0.46, "asymmetry": 0.0}, "Pd1": {"Vzz_1e21_V_per_m2": -12.5, "asymmetry": 0.0, "Vzz_axis": "along c", "isotope": "105Pd", "quadrupole_coupling_size_MHz": 199, "highest_NQR_line_MHz": 59.7}, "Pd2": {"Vzz_1e21_V_per_m2": -8.33, "asymmetry": 0.11, "Vzz_axis": "at right angles to c", "isotope": "105Pd", "quadrupole_coupling_size_MHz": 133, "highest_NQR_line_MHz": 39.8}, "Pd3": {"Vzz_1e21_V_per_m2": -7.64, "asymmetry": 0.0, "Vzz_axis": "along c", "isotope": "105Pd", "quadrupole_coupling_size_MHz": 122, "highest_NQR_line_MHz": 36.6}, "Pd4": {"Vzz_1e21_V_per_m2": -8.14, "asymmetry": 0.0, "Vzz_axis": "along c", "isotope": "105Pd", "quadrupole_coupling_size_MHz": 130, "highest_NQR_line_MHz": 39.0}, "Pd5": {"Vzz_1e21_V_per_m2": -8.42, "asymmetry": 0.28, "Vzz_axis": "at right angles to c", "isotope": "105Pd", "quadrupole_coupling_size_MHz": 134, "highest_NQR_line_MHz": 39.7}, "Pd6": {"Vzz_1e21_V_per_m2": -8.59, "asymmetry": 0.09, "Vzz_axis": "at right angles to c", "isotope": "105Pd", "quadrupole_coupling_size_MHz": 137, "highest_NQR_line_MHz": 41.1}, "Sn1": {"Vzz_1e21_V_per_m2": -0.82, "asymmetry": 0.0}, "Sn2": {"Vzz_1e21_V_per_m2": -0.04}}}, "structure": {"cell": {"a": 4.029, "c": 20.022}, "sites": [["Y", "1a", 0, 0, 0], ["Pd", "1c", 0.5, 0.5, 0], ["Pd", "2e", 0, 0.5, 0.5], ["Pd", "2h", 0.5, 0.5, 0.2032], ["Pd", "2h", 0.5, 0.5, 0.4007], ["Pd", "4i", 0, 0.5, 0.1049], ["Pd", "4i", 0, 0.5, 0.3017], ["Sn", "2g", 0, 0, 0.2029], ["Sn", "2g", 0, 0, 0.401]], "relaxed_in": "r²SCAN", "starting_structure": "a calculated one from the Alexandria database"}, "ground_state": {"method": "r²SCAN", "program": "our DFT code", "energy_above_hull_meV_per_atom": 2, "magnetic_order": "none"}, "notes_on_the_results": {"notes": ["By Löwdin's projections, Pd1's d orbitals hold 9.36 electrons, and dxy + dx²−y² − (dxz + dyz)/2 − dz² is −0.02, with z along the axis of Vzz; Pd5's d orbitals hold 9.39 electrons, and dxy + dx²−y² − (dxz + dyz)/2 − dz² is −0.03, with z along the axis of Vzz; Pd6's d orbitals hold 9.37 electrons, and dxy + dx²−y² − (dxz + dyz)/2 − dz² is −0.06, with z along the axis of Vzz. These counts move charge from anions to cations, so they compare only between sites with like neighbours, and to about 0.03 electron. A positive imbalance makes Vzz more positive, but uneven p orbitals, which aren't counted, often outweigh it.", "The gradient at Pd1, Pd2, Pd3, Pd4, Pd5 and Pd6 is what is left of large parts that cancel. In our repeats of gradients over 0.3 × 10²¹ V/m² that passed our other checks, our DFT code's and VASP's sizes differed by over a quarter at 3 of 36 sites of Pd and 12 of 55 of Pt.", "At Y, Sn1 and Sn2, a coarser mesh of k-points may change the gradient by up to a quarter, or by 0.04 × 10²¹ V/m² where it is small.", "At Sn2 the asymmetry comes out as 0.00. Only Vzz is given as a value, and it shows only that the gradient is near zero, since in a metal so small a one may be mostly the k-mesh's noise."]}, "run_times": {"this_property": ["Our DFT code, r²SCAN single point with electric field gradients, 2 runs (20 atoms): 24 s (288 k-points) and 52 s (576 k-points) on 16 vCPUs (Intel Xeon).", "Our DFT code, r²SCAN single point (20 atoms, 676 k-points): 1.9 min on 16 vCPUs (Intel Xeon).", "Together these used 51 vCPU-minutes."]}}